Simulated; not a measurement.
{"title": "The residual resistivity of Pd2Si (Fe2P type) with Pd on sites of Si, 5.8 for each 100 of all its sites, which is 17% of its Si sites", "composition, at.%": {"Si": 27.5, "Pd": 72.5}, "the perfect crystal": "Pd2Si (Fe2P type), P-62m (189)", "series": ["The residual resistivity of Pd2Si (Fe2P type) with Pd on sites of Si", "The residual resistivity of Pd2Si (Fe2P type) with defects, about 6 for each 100 of all the crystal's sites", "The residual resistivity of silicides with the other element on sites of Si, about 6 for each 100 of all the crystal's sites"], "method": "The Kubo–Greenwood formula, summed by our own script on the levels and velocities of plane-wave PAW DFT in VASP 6.6.1, in r²SCAN, PBEsol and LDA, all on structures that PBEsol relaxed at 400 eV on 2×2×2 k-points. Each method has one self-consistent run on each cell, on 8 other inequivalent k-points, at 400 eV, with a Gaussian smearing of 0.1 eV and the PBE PAW datasets Si and Pd. These cells have no spin, since PBEsol, begun with parallel moments, had kept none over 0.15 μB by the end of its relaxation, though its iterations can lose weak ones. A periodic cell conducts perfectly by itself, so each one's conductivity, as a mean over directions, was summed with an added scattering rate η of 0.1 to 0.5 eV (a Lorentzian's half width), and fitted to 1/(ρ + aη) + cη. The result is the cells' mean ρ, and the extrapolation is our own. The atoms are at rest, so it leaves out phonons, as well as grain boundaries, surfaces, spin–orbit coupling and localisation beyond the cell.", "structures found by": "Three supercells of different shapes each had 63 Si and 126 Pd sites. In each, 11 random Si atoms were replaced by Pd. Each cell was shaken and relaxed on the learned potential PET-MAD, and PBEsol then relaxed its atoms and its cell. The disorder is frozen in, and wasn't annealed. We didn't calculate whether the crystal would hold so much, or would hold it in this form, so a real film may instead have other defects, clusters or a second phase.", "our tests": "We compared about 680 of our results with about 3 defects for each 100 sites, in PBEsol, with the dilute limit by another method and program, which they needn't match exactly. In hosts with ample carriers, about 530 defects with no spin gave a median of 0.99 times that limit, with four fifths between 0.78 and 1.22 times, and all between 0.3 and 2.5. Another 70 weak scatterers, whose limit is under 5 µΩ·cm, gave 0.8 to 2.3 times, and 34 that were run with spin 0.2 to 1.9. In semimetals and other hosts with few carriers, 46 gave 0.1 to 3.3 times. That leaves out the cases that we call unresolved and ten whose guests lay in another place, and no larger amount was compared. The functionals share these errors, so their spread is no bound on them.", "lab check": "This method narrowly passed its lab check on crystals. r²SCAN (or PBEsol, for three with moments) was off by a factor of 1.32 on average, where our limit for passing is 1.35, against the measured residual resistivities of 21 crystals with 2 to 26% of vacancies or solutes. It gave 0.6 to 1.3 times the measured value, but 3.5 times for one nitride whose perfect crystal is unstable. It put in the right order all ten pairs that differ only in amount, and whose measured values differ by over 20%. None had interstitials or exchanged atoms, and none was of NiAl, TiN, Ru, Mo, Rh or Ir.", "doubts": ["Some of these results are doubtful; see the notes after them."], "results": {"r²SCAN": {"the residual resistivity, in µΩ·cm": 80.0, "the same from each cell alone, µΩ·cm": [80.7, 80.8, 78.4], "the same from η of 0.2 to 0.6 eV, µΩ·cm": 81.4, "the same for the perfect crystal, which should give zero, µΩ·cm": 3.5, "states at the Fermi level, per eV and atom": 0.36, "the perfect crystal's states there": 0.18}, "PBEsol": {"the residual resistivity, in µΩ·cm": 81.9, "the same from each cell alone, µΩ·cm": [82.7, 82.2, 80.9], "the same from η of 0.2 to 0.6 eV, µΩ·cm": 83.3, "the same for the perfect crystal, which should give zero, µΩ·cm": 4.0, "states at the Fermi level, per eV and atom": 0.39, "the perfect crystal's states there": 0.19}, "LDA": {"the residual resistivity, in µΩ·cm": 81.3, "the same from each cell alone, µΩ·cm": [82.0, 81.6, 80.3], "the same from η of 0.2 to 0.6 eV, µΩ·cm": 82.7, "the same for the perfect crystal, which should give zero, µΩ·cm": 4.0, "states at the Fermi level, per eV and atom": 0.39, "the perfect crystal's states there": 0.19}}, "the methods' range, as % of their mean": 2, "the resistivity over the number of defects for each 100 of all the sites, µΩ·cm": {"r²SCAN": 14, "PBEsol": 14, "LDA": 14}, "each element's rough share of the states at the Fermi level within the atoms' spheres, in r²SCAN, %": {"Si": 9, "Pd": 91}, "the relaxed cells, in PBEsol": {"density, g/cm³": 9.91, "the perfect crystal's density, g/cm³": 9.61, "swelling over the perfect crystal with as many sites, % by volume (unsure by 0.5 points or more)": 2.4, "the largest principal strain of any cell against the perfect crystal, at equal volumes, % (unsure by up to 2 points)": 2.9, "rms move of the atoms from their sites, Å": 0.42, "shortest and typical distance from an atom of the first element to the nearest of the second, Å": {"Si–Si": [2.93, 3.48], "Si–Pd": [2.26, 2.37], "Pd–Pd": [2.52, 2.71]}}, "the first cell": {"vectors, Å": [[-0.009, -11.175, 7.071], [-9.709, 5.578, 7.067], [-9.738, -5.604, -10.621]], "atoms, Å": [["Si", -12.98, -7.62, -0.15], ["Si", -9.63, -9.38, -0.2], ["Si", -12.81, -7.6, 3.5], ["Si", -9.69, -9.27, 3.53], ["Si", -13.0, 0.13, -1.76], ["Si", -16.34, -1.76, 0.03], ["Si", -6.64, -7.49, -3.76], ["Si", -12.93, -3.78, 3.64], ["Si", -6.4, -11.27, -1.93], ["Si", -6.43, -7.48, 0.12], ["Si", -3.24, -9.34, 2.99], ["Si", -6.42, -11.08, 5.2], ["Si", -16.2, -9.34, 6.93], ["Si", -9.7, -1.84, -2.26], ["Si", -6.4, -3.84, -3.46], ["Si", -9.66, -5.83, -1.85], ["Si", -6.38, -3.68, 0.09], ["Si", -9.73, -5.61, 1.7], ["Si", -9.77, -1.88, 2.75], ["Si", -6.46, -3.69, 3.46], ["Si", -9.72, -5.54, 5.29], ["Si", -9.78, -1.86, 6.93], ["Si", -6.49, -3.71, 7.01], ["Si", -9.6, -5.52, 8.83], ["Si", -9.71, -1.87, 10.78], ["Si", -16.15, -9.39, 0.12], ["Si", -9.66, -5.55, 12.36], ["Si", -12.92, -7.38, 7.02], ["Si", -9.69, -9.24, 7.19], ["Si", -13.0, 0.03, 1.78], ["Si", -3.22, -1.82, -2.9], ["Si", -9.66, 1.84, 3.54], ["Si", -12.93, -0.13, 5.27], ["Si", -9.78, 1.83, 6.97], ["Si", -3.26, -5.52, 1.76], ["Si", -3.22, -1.76, 3.31], ["Si", -9.8, -9.24, -7.0], ["Si", -3.14, -5.68, 5.24], ["Si", -13.05, -7.51, -3.57], ["Si", -9.79, -9.33, -3.77], ["Si", -13.05, -11.36, -1.73], ["Si", -6.42, -7.39, 6.25], ["Si", -3.23, -9.34, 7.02], ["Si", -6.43, 0.12, 1.76], ["Si", -6.45, -7.48, 10.63], ["Si", -6.41, 0.0, 5.26], ["Si", -16.29, -1.85, -3.45], ["Si", -13.1, -3.78, -2.75], ["Si", -16.42, -5.7, -1.78], ["Si", -9.58, -13.07, -2.24], ["Si", -16.14, -9.31, 3.17], ["Si", -9.8, -5.59, -8.82], ["Pd", -12.48, -11.89, 1.6], ["Pd", -8.32, -11.42, -0.53], ["Pd", -15.41, -7.21, -0.13], ["Pd", -12.08, -9.81, -0.05], ["Pd", -10.01, -10.71, 1.67], ["Pd", -14.09, -8.99, 1.66], ["Pd", -10.94, -7.91, 1.74], ["Pd", -8.36, -11.34, 3.8], ["Pd", -15.11, -7.12, 3.43], ["Pd", -12.07, -9.85, 3.4], ["Pd", -10.47, -10.8, 5.46], ["Pd", -14.09, -8.91, 5.26], ["Pd", -10.97, -7.87, 5.3], ["Pd", -13.14, -3.83, -0.14], ["Pd", -15.94, -5.41, 1.72], ["Pd", -11.32, -5.84, -0.11], ["Pd", -8.99, -6.93, -6.99], ["Pd", -15.68, -3.96, -0.38], ["Pd", -13.36, -6.06, 1.65], ["Pd", -7.96, -8.99, -5.33], ["Pd", -14.52, -2.22, 1.68], ["Pd", -11.42, -5.67, 3.58], ["Pd", -9.05, -6.98, -3.82], ["Pd", -15.26, -3.98, 3.73], ["Pd", -13.59, -5.62, 5.31], ["Pd", -7.97, -8.97, -2.05], ["Pd", -14.14, -2.23, 5.41], ["Pd", -13.09, -3.92, 7.63], ["Pd", -6.96, -11.4, 1.67], ["Pd", -11.27, -5.69, 7.09], ["Pd", -8.82, -7.16, 0.01], ["Pd", -5.91, -9.73, -0.16], ["Pd", -13.46, -6.24, 9.03], ["Pd", -7.81, -8.9, 1.83], ["Pd", -4.73, -7.57, 1.83], ["Pd", -6.46, -7.51, 3.89], ["Pd", -11.32, -5.59, 10.58], ["Pd", -8.96, -6.96, 3.52], ["Pd", -5.57, -9.87, 3.22], ["Pd", -3.86, -10.78, 5.11], ["Pd", -8.06, -9.08, 5.34], ["Pd", -4.16, -7.97, 5.23], ["Pd", -10.61, -12.86, -0.05], ["Pd", -9.92, -4.81, -5.33], ["Pd", -14.7, 0.06, 0.0], ["Pd", -13.13, -13.6, -0.43], ["Pd", -8.89, -3.81, -7.5], ["Pd", -7.19, -5.59, -5.31], ["Pd", -9.94, -2.14, -4.6], ["Pd", -7.44, -2.79, -5.3], ["Pd", -14.64, -0.16, 3.51], ["Pd", -12.05, -1.6, -3.01], ["Pd", -8.7, -4.1, -3.15], ["Pd", -7.09, -6.07, -1.85], ["Pd", -10.96, -3.69, -1.63], ["Pd", -7.45, -2.3, -1.61], ["Pd", -9.77, -1.95, 0.2], ["Pd", -4.95, -5.58, 0.0], ["Pd", -12.29, -1.34, 0.0], ["Pd", -8.7, -4.36, -0.11], ["Pd", -7.12, -5.56, 1.81], ["Pd", -11.26, -3.65, 1.76], ["Pd", -7.54, -2.32, 1.76], ["Pd", -4.85, -5.45, 3.6], ["Pd", -12.09, -1.53, 3.39], ["Pd", -8.98, -4.03, 3.43], ["Pd", -7.22, -5.25, 5.22], ["Pd", -11.08, -3.39, 5.29], ["Pd", -7.63, -2.3, 5.22], ["Pd", -4.91, -5.52, 6.82], ["Pd", -12.11, -1.49, 7.16], ["Pd", -8.9, -4.07, 7.0], ["Pd", -7.07, -5.22, 8.83], ["Pd", -10.71, -3.25, 8.89], ["Pd", -7.97, -2.17, 8.81], ["Pd", -14.65, -11.22, 0.05], ["Pd", -2.37, -7.04, 3.4], ["Pd", -8.79, -4.1, 10.7], ["Pd", -16.88, -11.25, 1.8], ["Pd", -1.34, -8.92, 5.23], ["Pd", -17.39, -7.78, 1.7], ["Pd", -8.09, 0.04, 0.04], ["Pd", -15.26, -7.1, 7.01], ["Pd", -12.19, -9.6, 7.18], ["Pd", -10.44, 0.28, 1.82], ["Pd", -14.35, 2.15, 1.82], ["Pd", -10.8, -7.86, 8.88], ["Pd", -8.19, -0.11, 3.5], ["Pd", -5.6, -12.7, 3.65], ["Pd", -12.18, 1.52, 3.59], ["Pd", -10.43, -0.1, 5.2], ["Pd", -4.73, -3.6, -1.8], ["Pd", -10.66, 3.26, 5.19], ["Pd", -3.21, -1.85, -0.46], ["Pd", -8.22, -0.04, 6.92], ["Pd", -5.63, -1.28, 0.03], ["Pd", -2.38, -4.25, -0.08], ["Pd", -10.36, 0.04, 8.8], ["Pd", -4.5, -3.35, 1.72], ["Pd", -1.25, -2.2, 1.76], ["Pd", -18.01, -5.61, 0.01], ["Pd", -5.59, -1.4, 3.42], ["Pd", -2.4, -4.06, 3.51], ["Pd", -10.44, -11.15, -5.36], ["Pd", -4.51, -3.21, 5.24], ["Pd", -11.22, -7.65, -5.43], ["Pd", -8.29, -11.39, -3.54], ["Pd", -5.74, -1.5, 7.1], ["Pd", -12.2, -9.7, -3.71], ["Pd", -10.54, -10.88, -2.0], ["Pd", -14.24, -9.1, -1.84], ["Pd", -10.92, -7.98, -1.88], ["Pd", -1.57, 0.03, -0.1], ["Pd", -8.68, -6.99, 7.08], ["Pd", -5.66, -9.63, 6.94], ["Pd", -3.91, 0.2, 1.65], ["Pd", -7.83, -9.01, 8.91], ["Pd", -5.4, -7.5, 8.52], ["Pd", -12.32, -3.52, -5.05], ["Pd", -11.62, -5.45, -7.16], ["Pd", -8.73, -6.97, 10.54], ["Pd", -5.53, 1.47, 3.54], ["Pd", -13.67, -5.91, -5.31], ["Pd", -7.76, 2.19, 5.25], ["Pd", -14.73, -2.17, -5.19], ["Pd", -11.58, -5.66, -3.42], ["Pd", -18.61, -1.45, -3.54], ["Pd", -15.43, -4.18, -3.42], ["Pd", -13.76, -5.94, -1.8], ["Pd", -17.95, -3.49, -1.83], ["Pd", -14.55, -1.99, -1.82], ["Pd", -14.61, -11.08, 3.44], ["Pd", -12.07, -12.65, -3.49], ["Pd", -18.6, -9.62, 3.52], ["Pd", -16.9, -0.09, -1.77], ["Pd", -11.26, -14.72, -1.93], ["Pd", -16.96, -8.03, 5.06]]}, "notes_on_the_results": {"doubts": ["In our other runs, in r²SCAN, this crystal distorted easily beside a defect, so part of the value may come from the host's own distortion.", "In the relaxation up to 18 of a cell's atoms on sites moved by over 0.6 Å, so many of its defects may have changed their form, and the name says only how they began."]}, "run_times": ["relaxations with the learned potential PET-MAD, and not DFT, 4 runs (189 atoms): 47 to 236 s each on 4 vCPUs (AMD EPYC).", "PBEsol test for moments, in VASP, 4 runs (189 atoms): 1,687 to 1,813 s each on 32 vCPUs (AMD EPYC).", "PBEsol relaxation, in VASP, 5 runs (189 atoms): 727 to 4,634 s each on 32 vCPUs (AMD EPYC, Intel Xeon).", "r²SCAN single point with optical matrix elements, in VASP, 6 runs (189 atoms): 1,874 to 3,332 s each on 32 vCPUs (AMD EPYC, Intel Xeon).", "PBEsol single point with optical matrix elements, in VASP, 6 runs (189 atoms): 1,007 to 2,894 s each on 32 vCPUs (AMD EPYC).", "LDA single point with optical matrix elements, in VASP, 6 runs (189 atoms): 772 to 1,830 s each on 32 vCPUs (AMD EPYC, Intel Xeon)."]}